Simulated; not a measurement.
{"material": "amorphous SiO₂/largely crystalline HfO₂ with an oxide layer of 50% Li and 50% P", "family": "dipole layers between amorphous silica and largely crystalline hafnia", "design": {"dopant": "Li", "codopant": "P", "share": 50}, "added_cations_1e14_per_cm2": {"Li": 3.63, "P": 3.63}, "method": "Learned potentials made this structure. NEP89 quenched the two films, and PET-MAD relaxed them, and then, with every mass set to 25 u, melted the middle of the stack at 5000 K, held it at 3200 K for 4.5 ps, cooled it to 1400 K in 9 ps and then to 100 K, and relaxed it. r²SCAN at 500 eV (PAW, Γ point, dipole correction) then relaxed it for up to 12 steps, towards 0.12 eV/Å. Atoms tagged 0 stayed where the potentials put them, and those tagged 2 moved as one body. The undoped stacks' and crystalline oxides' values were calculated beforehand in the DFT code, with the same PAW files. A threshold shift is the vacuum step of a blank, which is the same stack with a layer of HfO₂, less this stack's. In trials with P alone, no chain of bonds joined the silica to the hafnia in 3 of 16 cells. The shift of such a cell is that of two separate faces with the oxide between them, and not of a bonded gate stack.", "check_against_measurements": "This method missed its check: for six elements, differences between mean shifts were 0.32 V off, where 0.25 was allowed and predicting no change gives 0.44. That supports a large change's direction, and not its size. The other quantities are unchecked. No measured shift was compared for Li. No measured shift was compared for P.", "limits": "There is no silicon channel, gate metal or fixed charge, and the layer was put at the interface by hand. The potentials have no explicit long-range electrostatics. PET-MAD's energies favour large dipoles more than r²SCAN's do, so it probably exaggerates differences between layers. The slab's free faces can set its gap. The melt's height is fixed by an assumed volume for each oxide, which the added thickness mostly repeats.", "note": "This is one small glass. Its step scatters from glass to glass by 0.6 to 1.2 V, depending on the layer, so only the mean of many is a prediction. A state's shares are as the DFT code divides it among the atoms, and another division would give other shares.", "zero_of_the_shifts": "The blank only adds HfO₂ to HfO₂, which should shift nothing, yet its vacuum step lies 0.26 ± 0.05 V from that of the stack with no layer, for an unknown cause. So the zero of these shifts is unsure by about that much, and those from the blank were mostly more negative than the measured ones.", "threshold_shift_of_all_cells_V": {"mean": -0.717, "standard_error": 0.1, "cells": 127, "mean_from_the_stack_with_no_layer": -0.445}, "r2SCAN": {"vacuum_step_hafnia_less_silica_eV": -0.51, "slab_gap_eV": 4.14, "highest_filled_state_shares": {"Si": 0.0, "O": 0.93, "Hf": 0.05, "Li": 0.01, "P": 0.0}, "lowest_empty_state_shares": {"Si": 0.0, "O": 0.38, "Hf": 0.61, "Li": 0.0, "P": 0.0}, "threshold_shift_V": -1.091, "largest_force_left_eV_per_angstrom": 0.327, "dopants": {"Li": {"effective_coordination_number": 3.51, "oxygen_bond_angstrom": 2.013, "share_of_its_oxygens_on_Si": 0.0, "share_of_its_oxygens_on_Hf": 0.93}, "P": {"effective_coordination_number": 3.95, "oxygen_bond_angstrom": 1.54, "share_of_its_oxygens_on_Si": 0.06, "share_of_its_oxygens_on_Hf": 0.88}}, "Si_O_Si_bridges": 47, "oxygens_on_one_Si": 2, "O_O_bonds": 0}, "structure_from_the_learned_potentials": {"cell_angstrom": [10.5, 10.5, 29.0], "elements": "Si Si Si Si O Si O O O O O O O O Si O Si O O O O Si Si O Si O Si Si O Si O Si O O Si O O Si Si O Si O O O Si O Si O O O O O O O O Si O O O Si O O O O O O Si O O O Si O O O O Hf Hf Hf O O Hf O Hf O Hf O O Hf O O Hf Hf O O Hf Hf O O Hf Hf O O O O Hf O O Hf O Hf O O Hf O O O O O O O Hf O O O O Hf Hf O O O O O Hf Hf O O O O O O O O Hf Hf O O Li O O Li P Li P P O O O O O O O P Li O", "tags": "10110101010010101001100110010000001010010001110011011111001011010101111012222222211112211112212111111122111221212121221211121121221112221212222211111111111111111111", "positions_angstrom": [[5.444, 9.929, 12.753], [0.029, 0.477, 6.275], [4.322, 1.212, 10.938], [1.422, 1.063, 9.941], [0.359, 4.674, 5.636], [9.366, 2.513, 11.068], [9.82, 3.483, 7.658], [8.688, 1.195, 11.768], [0.684, 6.24, 7.845], [6.879, 9.695, 12.003], [0.181, 1.954, 5.623], [3.672, 9.9, 7.927], [10.3, 7.599, 10.057], [10.15, 7.222, 5.646], [4.482, 3.915, 9.555], [7.643, 7.976, 5.724], [10.297, 6.194, 9.189], [6.54, 6.491, 7.522], [8.519, 3.264, 5.355], [4.943, 10.477, 10.065], [1.469, 8.312, 12.143], [5.299, 6.483, 8.534], [2.772, 0.63, 7.325], [4.118, 4.137, 12.638], [8.347, 10.123, 11.454], [7.267, 3.893, 7.577], [9.726, 9.904, 8.796], [3.031, 4.932, 11.785], [4.418, 3.445, 8.026], [9.18, 8.419, 6.151], [9.658, 9.838, 5.475], [4.358, 3.107, 6.456], [4.987, 6.878, 5.444], [2.139, 1.494, 8.553], [0.123, 4.991, 11.87], [1.559, 10.446, 6.483], [4.235, 8.867, 12.467], [0.732, 6.16, 6.215], [6.57, 6.749, 5.934], [5.281, 7.998, 9.136], [3.713, 6.039, 6.106], [9.44, 8.628, 7.77], [3.912, 6.239, 7.71], [4.946, 2.591, 10.386], [4.252, 9.236, 9.277], [3.351, 6.526, 11.768], [8.556, 4.02, 8.532], [9.779, 0.637, 7.719], [4.896, 0.929, 12.442], [10.06, 6.464, 12.4], [2.232, 6.563, 5.714], [0.328, 2.104, 10.492], [5.44, 5.257, 9.606], [9.393, 9.025, 12.151], [8.434, 3.102, 9.868], [10.472, 7.89, 11.66], [7.074, 5.351, 5.284], [8.817, 5.601, 8.855], [9.606, 3.748, 12.123], [9.993, 3.36, 6.046], [0.391, 5.14, 10.272], [2.69, 1.048, 10.979], [3.708, 4.437, 5.758], [0.608, 10.148, 9.68], [3.584, 1.677, 6.367], [1.578, 4.705, 12.484], [7.146, 3.866, 5.952], [3.087, 4.372, 10.251], [3.026, 8.638, 10.15], [8.488, 9.952, 9.844], [3.026, 8.092, 11.67], [5.812, 2.971, 5.722], [8.872, 6.245, 15.435], [0.762, 6.665, 23.663], [7.765, 6.664, 23.656], [4.265, 0.046, 22.186], [6.014, 2.71, 23.286], [7.764, 0.048, 22.187], [6.014, 4.181, 21.893], [9.517, 6.709, 21.701], [9.514, 2.71, 23.293], [6.341, 8.557, 19.06], [3.577, 6.814, 16.714], [6.164, 6.014, 17.575], [1.043, 9.037, 17.726], [6.016, 6.708, 21.7], [9.515, 4.181, 21.902], [4.52, 3.806, 14.519], [1.944, 7.834, 16.453], [4.333, 5.525, 20.126], [7.749, 9.691, 18.348], [7.765, 5.296, 22.183], [7.76, 3.858, 23.714], [0.671, 5.387, 20.105], [0.765, 5.298, 22.189], [6.758, 5.686, 15.711], [0.927, 2.692, 18.859], [7.789, 5.912, 19.91], [1.706, 3.413, 16.938], [2.652, 1.327, 19.545], [4.302, 0.181, 20.119], [2.763, 3.609, 15.326], [2.511, 1.461, 21.704], [2.513, 9.434, 21.902], [9.672, 1.834, 19.607], [0.675, 0.433, 20.1], [4.181, 2.682, 19.92], [0.762, 0.048, 22.189], [6.016, 1.458, 21.703], [5.904, 6.684, 19.454], [2.511, 6.712, 21.705], [8.251, 4.289, 16.653], [4.264, 5.296, 22.185], [6.55, 4.112, 14.586], [4.266, 6.663, 23.659], [7.759, 0.312, 19.995], [9.513, 9.432, 21.897], [4.265, 3.855, 23.712], [2.44, 10.252, 18.197], [6.015, 9.43, 21.896], [5.945, 1.908, 19.707], [7.868, 2.841, 19.607], [4.642, 5.668, 15.348], [0.764, 1.415, 23.664], [7.149, 9.407, 16.37], [9.712, 6.765, 19.589], [2.514, 2.71, 23.289], [6.773, 7.585, 14.722], [7.763, 9.106, 23.714], [0.761, 9.108, 23.714], [3.881, 7.457, 18.579], [9.747, 5.931, 17.773], [2.488, 6.186, 19.562], [2.513, 7.96, 23.29], [4.265, 9.105, 23.713], [0.764, 3.858, 23.716], [0.553, 1.822, 16.315], [7.764, 1.415, 23.663], [1.126, 7.709, 19.263], [4.264, 1.413, 23.658], [2.514, 4.182, 21.9], [9.514, 1.461, 21.707], [6.015, 7.958, 23.286], [9.513, 7.959, 23.287], [5.097, 2.06, 15.618], [9.326, 8.56, 18.611], [7.409, 4.221, 18.409], [4.83, 8.408, 16.11], [5.749, 3.191, 17.79], [8.77, 7.695, 14.255], [9.468, 5.232, 16.449], [4.334, 9.461, 18.661], [6.122, 8.806, 15.433], [9.841, 0.895, 16.306], [2.544, 5.251, 17.719], [0.22, 4.54, 15.981], [8.793, 1.255, 15.31], [5.798, 9.871, 14.341], [9.165, 0.93, 17.787], [10.339, 9.929, 16.257], [3.408, 2.151, 17.502], [4.938, 2.066, 17.133], [7.66, 2.714, 15.266], [5.555, 0.809, 17.852]]}, "structure_after_r2SCAN": {"cell_angstrom": [10.5, 10.5, 29.0], "elements": "Si Si Si Si O Si O O O O O O O O Si O Si O O O O Si Si O Si O Si Si O Si O Si O O Si O O Si Si O Si O O O Si O Si O O O O O O O O Si O O O Si O O O O O O Si O O O Si O O O O Hf Hf Hf O O Hf O Hf O Hf O O Hf O O Hf Hf O O Hf Hf O O Hf Hf O O O O Hf O O Hf O Hf O O Hf O O O O O O O Hf O O O O Hf Hf O O O O O Hf Hf O O O O O O O O Hf Hf O O Li O O Li P Li P P O O O O O O O P Li O", "tags": "10110101010010101001100110010000001010010001110011011111001011010101111012222222211112211112212111111122111221212121221211121121221112221212222211111111111111111111", "positions_angstrom": [[5.458, 9.903, 12.775], [0.029, 0.477, 6.275], [4.33, 1.197, 10.953], [1.426, 1.053, 9.944], [0.359, 4.674, 5.636], [9.364, 2.503, 11.063], [9.82, 3.483, 7.658], [8.678, 1.192, 11.756], [0.684, 6.24, 7.845], [6.879, 9.697, 11.996], [0.181, 1.954, 5.623], [3.672, 9.9, 7.927], [10.321, 7.585, 10.058], [10.15, 7.222, 5.646], [4.494, 3.905, 9.562], [7.643, 7.976, 5.724], [10.305, 6.183, 9.2], [6.54, 6.491, 7.522], [8.519, 3.264, 5.355], [4.942, 10.471, 10.066], [1.473, 8.302, 12.154], [5.299, 6.483, 8.534], [2.772, 0.63, 7.325], [4.135, 4.147, 12.679], [8.349, 10.115, 11.443], [7.267, 3.893, 7.577], [9.726, 9.904, 8.796], [3.046, 4.918, 11.803], [4.418, 3.445, 8.026], [9.18, 8.419, 6.151], [9.658, 9.838, 5.475], [4.358, 3.107, 6.456], [4.987, 6.878, 5.444], [2.139, 1.494, 8.553], [0.135, 4.97, 11.854], [1.559, 10.446, 6.483], [4.242, 8.847, 12.48], [0.732, 6.16, 6.215], [6.57, 6.749, 5.934], [5.278, 8.0, 9.125], [3.713, 6.039, 6.106], [9.44, 8.628, 7.77], [3.912, 6.239, 7.71], [4.951, 2.576, 10.388], [4.247, 9.234, 9.282], [3.349, 6.514, 11.762], [8.556, 4.02, 8.532], [9.779, 0.637, 7.719], [4.897, 0.902, 12.457], [10.091, 6.43, 12.37], [2.232, 6.563, 5.714], [0.324, 2.089, 10.484], [5.448, 5.251, 9.597], [9.431, 9.059, 12.092], [8.435, 3.097, 9.86], [10.468, 7.872, 11.678], [7.074, 5.351, 5.284], [8.817, 5.601, 8.855], [9.614, 3.729, 12.119], [9.993, 3.36, 6.046], [0.396, 5.098, 10.248], [2.694, 1.039, 10.98], [3.708, 4.437, 5.758], [0.617, 10.141, 9.662], [3.584, 1.677, 6.367], [1.588, 4.668, 12.47], [7.146, 3.866, 5.952], [3.106, 4.357, 10.268], [3.03, 8.633, 10.159], [8.477, 9.969, 9.823], [3.024, 8.083, 11.682], [5.812, 2.971, 5.722], [8.916, 6.4, 15.737], [0.838, 6.644, 23.711], [7.841, 6.644, 23.704], [4.341, 0.025, 22.233], [6.09, 2.69, 23.334], [7.84, 0.027, 22.235], [6.09, 4.16, 21.941], [9.592, 6.689, 21.748], [9.589, 2.69, 23.34], [6.395, 8.526, 19.086], [3.561, 6.809, 16.757], [6.304, 5.933, 17.642], [1.067, 9.04, 17.845], [6.091, 6.688, 21.748], [9.591, 4.161, 21.949], [4.539, 3.793, 14.565], [1.919, 7.836, 16.543], [4.409, 5.511, 20.167], [7.798, 9.637, 18.379], [7.841, 5.275, 22.23], [7.836, 3.838, 23.761], [0.76, 5.366, 20.169], [0.84, 5.277, 22.236], [6.797, 5.668, 15.738], [0.951, 2.629, 18.883], [7.855, 5.89, 20.003], [1.719, 3.403, 16.963], [2.626, 1.313, 19.576], [4.401, 0.217, 20.139], [2.772, 3.598, 15.363], [2.587, 1.441, 21.751], [2.589, 9.413, 21.95], [9.642, 1.77, 19.66], [0.728, 0.367, 20.126], [4.163, 2.706, 19.957], [0.838, 0.028, 22.236], [6.092, 1.438, 21.75], [5.989, 6.636, 19.498], [2.586, 6.692, 21.752], [8.293, 4.228, 16.588], [4.34, 5.276, 22.232], [6.565, 4.091, 14.611], [4.342, 6.642, 23.706], [7.939, 0.225, 20.028], [9.589, 9.412, 21.944], [4.341, 3.835, 23.759], [2.512, 10.209, 18.263], [6.091, 9.41, 21.944], [5.856, 1.863, 19.753], [7.879, 2.761, 19.609], [4.662, 5.623, 15.456], [0.84, 1.395, 23.711], [7.278, 9.258, 16.331], [9.775, 6.704, 19.653], [2.59, 2.689, 23.336], [6.685, 7.495, 14.717], [7.839, 9.086, 23.761], [0.837, 9.087, 23.762], [3.936, 7.414, 18.597], [9.809, 5.653, 17.965], [2.563, 6.164, 19.616], [2.589, 7.94, 23.338], [4.341, 9.084, 23.76], [0.84, 3.838, 23.764], [0.618, 1.727, 16.336], [7.84, 1.395, 23.71], [1.173, 7.69, 19.328], [4.339, 1.393, 23.705], [2.59, 4.162, 21.947], [9.589, 1.441, 21.754], [6.09, 7.938, 23.334], [9.589, 7.939, 23.334], [5.036, 2.005, 15.618], [9.354, 8.448, 18.552], [7.387, 4.089, 18.335], [4.865, 8.42, 16.2], [5.733, 3.12, 17.786], [9.077, 8.408, 15.55], [9.502, 5.202, 16.542], [4.4, 9.484, 18.629], [6.138, 8.732, 15.44], [9.883, 0.839, 16.317], [2.559, 5.231, 17.757], [0.237, 4.542, 15.976], [8.847, 1.214, 15.318], [5.82, 9.822, 14.367], [9.223, 0.852, 17.793], [10.318, 9.832, 16.237], [3.398, 2.104, 17.535], [4.92, 1.997, 17.134], [7.814, 2.766, 15.227], [5.54, 0.737, 17.837]]}, "run_times": ["melt and quench of 2 cells with the learned potential PET-MAD, 64 runs (164 atoms): 2,331 to 5,961 s each on 4 vCPUs (AMD EPYC, Intel Xeon).", "r²SCAN relaxation, 128 runs (164 atoms): 110 to 1,378 s each on 16 vCPUs (AMD EPYC, Intel Xeon).", "HSE06 single point, 4 runs (164 atoms): 411 to 694 s each on 16 vCPUs (AMD EPYC, Intel Xeon)."]}